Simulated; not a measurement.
{"defect": "a dangling bond on Ge, backed by two Ge and one Si", "passivant": "Cl", "place": "0.5 Å into the Si₀.₂₅Ge₀.₇₅ from interface 2, relaxed Si₀.₂₅Ge₀.₇₅(001) under SiO₂", "stack": "SiO₂ on relaxed Si₀.₂₅Ge₀.₇₅(001)", "series": ["one dangling bond's passivants (at H112, a dangling bond on Ge, backed by two Ge and one Si) in a stack of SiO₂ on relaxed Si₀.₂₅Ge₀.₇₅(001), by the passivant", "Cl on the dangling bonds in a stack of SiO₂ on relaxed Si₀.₂₅Ge₀.₇₅(001)"], "model": "The clean cell has 212 atoms and is 11.2 × 11.2 Å in the plane. It repeats 18 Å of Si₀.₂₅Ge₀.₇₅ and 12 Å of amorphous SiO₂, with no vacuum. In the plane the Si₀.₂₅Ge₀.₇₅ has r²SCAN's lattice constant (a = 5.611 Å). The alloy is ordered, but its atoms that bond to the film's anions are all Si, and those that bear H are Ge. Its band edges are those of a 16-atom cell of another order, which in r²SCAN lay within 0.06 eV (about 10% of the gap) of the mean of six random 64-atom ones. The film is one small, fully bonded network of about 2.2 g/cm³, which stands in for the glass. The channel's atoms with one, two and three bonds to O number 5, 2 and 1 at interface 1, and 4, 3 and 2 at interface 2. The cell has the bonds of a model of SiO₂ on relaxed Si₀.₅Ge₀.₅(001). That is one of 48 networks that were annealed by switching bonds under a model of springs, with four H atoms on chosen sorts of site. The learned potential PET-MAD relaxed the lowest, and r²SCAN chose among eight for a low energy, a clean gap, a small field in the channel and a usual density. The cell was aged until 47 anneals and pushes with PET-MAD proposed nothing that r²SCAN put 0.01 eV lower. r²SCAN then relaxed its atoms and its period. A real interface has many local structures, and this is only one. The alloy's order has two planes of pure Ge and two of half Ge in turn, which a trend with depth will follow.", "method": "Plane-wave PAW DFT in our DFT code, with waves that fade out about a cutoff of 510 eV and end at 561, the one k-point (¼, ¼, ¼) and 0.01 eV of Gaussian smearing. The meta-GGA r²SCAN and the screened hybrid HSE06 each relaxed all the atoms, at a fixed lattice. The learned potential PET-MAD, which knows no charge, relaxed 10 starts of the bare defect and 40 with the passivant, and proposed their forms. Rough neutral single points, and then the relaxed states' orbitals, suggested which charges could be stable with the Fermi level between about -1.6 and 2.5 eV on HSE06's scale below. No charge past ±4 was tried, nor past ±2 in a cell that differs from the clean one only by an O atom or an added H. r²SCAN relaxed the likeliest forms, and any that were built by rule, with the charge +1, 0 or −1 when bare and 0 with the passivant. In each charge that the passivated one held, it also relaxed any new form among the lowest two that another learned potential found from those forms and 32 or more distortions. For the passivated defect that search had two rounds, whose starts and forms are counted together, repeats included. The second had more and other distortions, and handed up to twice as many forms to r²SCAN. HSE06 relaxed the lowest of them, and further starts. Each charge's lowest state was then solved again with a free spin and a search for lower electronic states. A charge counts only if it stays at the defect, and its periodic images are removed by this study's own solution of Komsa and Pasquarello's model for layered dielectrics. The single points are only of the charges that HSE06 holds. So small a cell can't show a shallow level. A layer's band edges are calculated apart, in the same functional on a k-mesh, and lined up by the potential at its inner atoms. They are the bulk material's, and lack a thin layer's confinement, though a monolayer's are those of the lone sheet. A crystal's have r²SCAN's shift from spin–orbit coupling, which nothing else has, and a glass's lie in the tails of its bands. No energy has vibrations or temperature.", "known_errors": "Against 10 measured activation energies of H₂'s reaction with dangling bonds and of the H's loss, with zero-point terms, HSE06 was 0.35 eV off on average (16% of their size). That missed our marks, but beat predicting no change between like cases. The others' mean misses were: HISS 0.36 eV (17%), r²SCAN 0.39 eV (18%). At the Si and Ge of a channel, its barriers counted from H₂ in the gas were on average 0.33 eV too low (21%), and its energies to free an H atom 0.48 eV too high (18%). Some of the measured barriers count from H₂ dissolved in the oxide, which could move that first error by 0.1 eV (6%) either way. Those are all in Si, SiGe, SiC or SiO₂, and no other material's, passivant's or step's energy was checked. r²SCAN's anharmonic X–H stretches were on average 2.6% from 12 measured ones, some of them on free surfaces. That failed our check, as it did no better between like cases than predicting no change. Against 10 measured levels of dangling bonds at Si and SiC under SiO₂, HSE06 was 0.58 eV off on average (28% of the gap). That failed our check, as it did no better between like cases than predicting no change. On Si its +1/0 levels were on average 0.31 eV too low (28%), and its 0/−1 levels 0.13 eV too high (12%). On SiC those of a C adatom over a second-layer C, which may not be the measured centre, were 2.01 eV too high (62%). Against 46 measured levels of main-group defects in bulk crystals, placed in the middle of such stacks' channels, HSE06 gave a value for 43, and was 0.13 eV off on average (7% of the gap). That missed our marks, but beat predicting no change between like cases. Against 24 measured levels of transition metals placed likewise, HSE06 was 0.18 eV off on average (13% of the gap). That passed our check. Against 9 measured levels in insulators, which are less surely assigned, HSE06 gave a value for 7, and was 0.54 eV off on average (8% of the insulator's calculated gap), mostly too low. That missed our marks, but beat predicting no change between like cases. Against 36 measured valence offsets at insulators, HSE06 was 0.73 eV off on average (36% of their size), mostly too low. That missed our marks, but beat predicting no change between like cases. HSE06's isotropic hyperfine couplings were a median of 22% from 9 measured ones. That missed our marks, but beat predicting no change between like cases. This stack's HSE06 barrier for electrons from Si₀.₂₅Ge₀.₇₅ into amorphous SiO₂, as a mean over its interfaces, is 0.81 eV (26%) under one laboratory's measurement. A 4×4 k-mesh moved r²SCAN's formation energies of seven defects by up to 0.03 eV (about 1%) in a stack on Si that is 12 Å wide, and a Si vacancy's by 0.18 eV (about 5%) in one of 11 Å. The search for forms had one round unless the method says two, and it can miss a lower one, above all in a glass. After one round, a harder search put some charge over 0.1 eV lower in r²SCAN in 18 of 70 random defects, by 0.55 eV on average (19% of those formation energies) and up to 1.3. After two, a third round did so in 8 of 50 others, by 0.47 eV on average (23% of those formation energies) and up to 1.0. A state with fewer than two unpaired electrons had our DFT code's light search for lower electronic states, and its standard one lowered none of 180 such states. In 139 defects, VASP's r²SCAN levels on the same structures differed by 0.02 eV on average (0.8% of the first layer's HSE06 gap). In 73 cases drawn at random, a wider search from another seed found a passivated form over 0.1 eV lower in r²SCAN for 21, by up to 3.44 eV (74% of its binding energy). In 69 cases, VASP's r²SCAN binding energy on the same structures differed by 0.03 eV on average (0.5%).", "notes": ["The stack was built round an H atom at this site, so a larger passivant may have less room than one that was there as the insulator grew.", "In each charge the search preferred forms in which the passivant stays as a cap on that atom. One with other bonds can be lower.", "Bare: At a level outside the gap of Si₀.₂₅Ge₀.₇₅, one of the two charges would in time give its carrier to those bands. It stays at the defect here, since this thin cell's gap is wider or its own atoms hold it.", "With the passivant: No other charge was run, as no form had an orbital at the defect that could take one in that range. This cell can't show a shallow level.", "With the passivant: The defect may have further levels in its own layer's wider gap, since a charge whose orbital lies in the bands of Si₀.₂₅Ge₀.₇₅ can't be kept on it here."], "conventions": "Edges, levels and orbitals count from each functional's own valence edge of Si₀.₂₅Ge₀.₇₅, where that layer comes nearest to the bare defect. A built-in field makes that edge vary with depth, which moves any energy that changes the charge. A binding energy is what it takes to remove the passivant, and a reaction energy is negative where passivation gives energy off. An energy at an edge or at mid-gap has the Fermi level there in Si₀.₂₅Ge₀.₇₅, and each defect in its lowest held charge. Atoms keep their numbers in the clean stack, added ones follow those, and z runs across the layers. Each near atom is at its periodic image nearest the defect, so a bond may cross the cell's edge. An IAO charge is an atom's charge in our DFT code's intrinsic atomic orbitals.", "band_edges_eV": {"HSE06": {"Si₀.₂₅Ge₀.₇₅": {"valence": 0.0, "conduction": 0.83}, "amorphous SiO₂": {"valence": -4.38, "conduction": 3.09}}, "HISS": {"Si₀.₂₅Ge₀.₇₅": {"valence": 0.0, "conduction": 1.11}, "amorphous SiO₂": {"valence": -4.92, "conduction": 3.62}}, "TASK": {"Si₀.₂₅Ge₀.₇₅": {"valence": 0.0, "conduction": 0.82}, "amorphous SiO₂": {"valence": -4.14, "conduction": 4.36}}, "r²SCAN": {"Si₀.₂₅Ge₀.₇₅": {"valence": 0.0, "conduction": 0.48}, "amorphous SiO₂": {"valence": -3.74, "conduction": 2.62}}, "G₀W₀ from HSE06, in the bulk crystal, on HSE06's scale, with no like correction to the defect's levels": {"known_error": "G₀W₀'s edges aren't shown to be better than the hybrids'. It has no vertex terms or vibrations, its gap of Si is 1.41 eV, or 26% over the 1.12 measured at room temperature, and a start from r²SCAN made seven crystals' gaps 6 to 15% narrower.", "Si₀.₂₅Ge₀.₇₅": {"valence": -0.53, "conduction": 0.48}}}, "binding_energy_eV": {"against a free Cl atom": {"with both in charge 0": {"HSE06": 3.35, "HISS": 3.38, "r²SCAN": 3.48}, "at the valence edge": {"HSE06": 3.35, "HISS": 3.38, "r²SCAN": 3.48}, "at mid-gap": {"HSE06": 3.27, "HISS": 3.38, "r²SCAN": 3.38}, "at the conduction edge": {"HSE06": 2.86, "HISS": 2.9, "r²SCAN": 3.14}}}, "reaction_energy_at_mid-gap_eV": {"exchanging atoms with Cl₂ molecules": {"HSE06": -1.97, "HISS": -2.17, "r²SCAN": -2.08}, "from HCl, giving off 1/2 H₂": {"HSE06": -0.99, "HISS": -1.15, "r²SCAN": -1.11}}, "effect on the gap of Si₀.₂₅Ge₀.₇₅": {"bare, it has a deep level in the gap; with the passivant, it is neutral across the gap": ["HSE06", "HISS", "r²SCAN"]}, "lowest_held_charges_as_the_Fermi_level_rises_through_that_gap": {"bare": {"HSE06": ["0", "−1"], "HISS": ["0", "−1"], "TASK": ["0", "−1"], "r²SCAN": ["0", "−1"]}, "passivated": {"HSE06": ["0"], "HISS": ["0"], "r²SCAN": ["0"]}}, "charge_transition_levels_eV": {"bare": {"+1/0": {"HSE06": -0.4, "HISS": -0.32, "TASK": -0.7, "r²SCAN": -0.54}, "0/−1": {"HSE06": 0.34, "HISS": 0.63, "TASK": 0.22, "r²SCAN": 0.14}}, "passivated": "No deep level was found."}, "agreement_of_the_functionals": {"spread_of_the_binding_energy_at_mid-gap": "0.11 eV, or 3% of HSE06's binding energy", "all_give_the_reaction_with_the_elements_one_sign": true, "all_give_one_effect_on_the_gap": true}, "bare_at_mid-gap_in_HSE06": [{"charge": "−1", "net_spin_moment_mu_B": 0, "atoms": [{"atom": "Ge5", "bonds_angstrom": {"Si4": 2.504, "Ge14": 2.541, "Ge13": 2.561}, "bond_angles_degrees": [90.0, 99.8, 100.4], "iao_charge": -0.24, "iao_charge_in_the_clean_stack": -0.03}], "largest_move_of_a_host_atom_angstrom": {"within 5 Å": 0.46, "beyond": 0.04}, "localised_orbitals": [{"eV": -0.07, "spin": "both", "filling": 1.0, "share_on_the_near_atoms": 0.71, "largest_shares": {"Ge5": 0.34, "Si4": 0.07, "Ge13": 0.07}}], "included_correction_for_periodic_images_eV": 0.04}], "passivated_in_HSE06": [{"charge": "0", "net_spin_moment_mu_B": 0, "atoms": [{"atom": "Cl213", "bonds_angstrom": {"Ge5": 2.184}, "iao_charge": -0.28}, {"atom": "Ge5", "bonds_angstrom": {"Cl213": 2.184, "Si4": 2.442, "Ge14": 2.471, "Ge13": 2.515}, "bond_angles_degrees": [97.3, 101.3, 107.4, 112.6, 114.3, 124.5], "iao_charge": 0.19, "iao_charge_in_the_clean_stack": -0.03}], "new_bonds_angstrom": {"Ge5–Cl213": 2.18}, "largest_move_of_a_host_atom_angstrom": {"within 5 Å": 0.12, "beyond": 0.08}, "included_correction_for_periodic_images_eV": 0.0, "near_atoms_angstrom": {"Ge5": [-0.48, -0.13, 0.97], "Cl213": [0.48, 0.13, -0.97], "Si4": [-2.18, -1.74, 0.27], "Ge14": [1.21, -1.05, 2.52], "O157": [1.41, 2.74, 0.26], "O191": [-2.24, -1.9, -1.36], "Ge13": [-1.44, 1.75, 2.34], "O207": [2.29, -2.69, -0.06], "O161": [-0.43, 3.08, -1.71], "O111": [-1.84, -3.17, 0.95], "Si8": [2.94, -2.08, 1.3], "Si126": [0.85, 3.69, -0.95], "O110": [-3.62, -1.32, 0.91], "O144": [3.98, -0.91, 0.84], "O170": [2.35, -2.73, -2.65], "O175": [3.73, 1.76, -1.9], "Ge23": [-0.11, -2.62, 3.8], "Ge18": [-2.95, 0.4, 3.76], "O147": [2.57, -0.59, -4.31]}}], "higher_forms_with_the_passivant": {"charge 0": {"r²SCAN": [{"eV_higher": 0.6, "net_spin_moment_mu_B": 0, "new_bonds_angstrom": {"Si4–Si15": 2.46, "Ge5–Cl213": 2.2, "Si7–O111": 1.63}, "broken_bonds_angstrom": {"Si4–O111": 3.04, "Si7–Si15": 3.0}}]}}, "run_times": ["r²SCAN relaxation in our DFT code, 6 runs (211 to 212 atoms): 55 to 160 s each on 16 vCPUs (AMD EPYC).", "search of the defect's forms with the learned potential PET-MAD, 3 runs (211 to 212 atoms): 152 to 221 s each on 16 vCPUs (AMD EPYC, Intel Xeon).", "r²SCAN single point with a search for lower states in our DFT code, 4 runs (211 to 212 atoms): 132 to 423 s each on 16 vCPUs (AMD EPYC).", "r²SCAN rough single points on the proposed forms in our DFT code, 3 runs (211 to 212 atoms): 22 to 145 s each on 16 vCPUs (AMD EPYC, Intel Xeon, Intel Xeon 6975P-C).", "HSE06 relaxation in our DFT code (212 atoms): 328 s on 16 vCPUs (AMD EPYC).", "HSE06 single point with a search for lower states in our DFT code, 4 runs (211 to 212 atoms): 38 to 40 s each on one H200.", "HSE06 relaxation in our DFT code, 3 runs (211 atoms): 15 to 27 s each on one H200.", "HISS single point with a search for lower states in our DFT code, 3 runs (211 atoms): 54 to 59 s each on one H200.", "HISS single point with a search for lower states in our DFT code, 2 runs (212 atoms): 53 to 64 s each on one H100.", "TASK single point with a search for lower states in our DFT code, 4 runs (211 to 212 atoms): 133 to 445 s each on 16 vCPUs (AMD EPYC).", "r²SCAN relaxation in our DFT code, 3 runs (212 atoms): 12 to 14 s each on one H100.", "relaxations with a learned potential, and not DFT, 2 runs (212 atoms): 4 to 10 s each on one shared H100.", "r²SCAN single point with a search for lower states in our DFT code (212 atoms): 13 s on one H100.", "HSE06 relaxation in our DFT code (212 atoms): 16 s on one H100.", "HSE06 single point with a search for lower states in our DFT code (212 atoms): 39 s on one H100."]}